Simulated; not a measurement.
{"formula": "Mn2IBr3", "space_group": "P-3m1", "property": "electric field gradients and quadrupole couplings", "method": {"name": "r²SCAN+U+rVV10 (U = 1.7 eV on Mn)", "program": "dft", "known_error": "In our tests on 74 crystals, none a known magnet or with a U, 83 quadrupole couplings lay typically 10% from the measured ones, but small ones can be far off, and in four salts with nearly degenerate d orbitals Fe's Mössbauer splittings were mostly 1.6 to 3 times too large."}, "notes": ["The gradients are for atoms at rest. Vzz is the tensor's principal value of largest size. A coupling is the size of eQVzz/h, for the isotope's tabulated quadrupole moment Q (Stone, IAEA, INDC(NDS)-0833, 2021). A site's number counts its element's sites in the structure's order.", "Spin–orbit coupling is left out, which can move the gradients at and beside I. In our tests it moved some heavy elements' by next to nothing, and Bi's in Bi₂Se₃ by over half.", "The gradients are those of the magnetic state, whose order, uneven filling of the orbitals or slight distortion can give a site a gradient or an asymmetry that the structure's symmetry forbids. Where it makes a site's atoms differ, the largest is given. An NQR line leaves out the hyperfine field of that order, which would split it.", "The remaining notes are on the crystal's structure and ground state.", "In our tests on five chlorides and bromides, the gap in r²SCAN with a U was up to 1.5 eV too narrow.", "With spin–orbit coupling a gap in r²SCAN+U+rVV10 is usually too narrow, so it needn't be nearer the real one than the gap without.", "r²SCAN+U+rVV10 can choose the wrong magnetic order, or give one to a crystal that really has none."], "caution": "The crystal's structure or ground state is in some doubt; see the notes after the results.", "structure": {"cell": {"a": 7.861, "c": 6.486}, "sites": [["Mn", "1a", 0, 0, 0], ["Mn", "3e", 0.5, 0, 0], ["I", "2d", "1/3", "2/3", 0.2717], ["Br", "6i", 0.1665, 0.8335, 0.7709]], "relaxed_in": "r²SCAN+U+rVV10 (U = 1.7 eV on Mn)", "starting_structure": "a calculated one from the Alexandria database"}, "values": {"sites": {"Mn1": {"Vzz_1e21_V_per_m2": 0.73, "asymmetry": 0.0, "isotope": "55Mn", "quadrupole_coupling_size_MHz": 5.86, "highest_NQR_line_MHz": 1.76}, "Mn2": {"Vzz_1e21_V_per_m2": 0.67, "asymmetry": 0.65, "isotope": "55Mn", "quadrupole_coupling_size_MHz": 5.34, "highest_NQR_line_MHz": 1.5}, "I": {"Vzz_1e21_V_per_m2": 1.2, "asymmetry": 0.0, "isotope": "127I", "quadrupole_coupling_size_MHz": 19.9, "highest_NQR_line_MHz": 5.97}, "Br": {"Vzz_1e21_V_per_m2": -4.41, "asymmetry": 0.48, "Vzz_axis": "at 53° to its shortest bond (to Mn)", "isotope": "79Br", "quadrupole_coupling_size_MHz": 32.9, "highest_NQR_line_MHz": 17.1}}}, "ground_state": {"method": "r²SCAN+U+rVV10", "program": "dft", "energy_above_hull_meV_per_atom": 7, "magnetic_order": "antiferromagnetic"}, "notes_on_the_results": {"notes": ["By Löwdin's projections, Br's p orbital along the axis of Vzz holds 1.88 electrons, and the two across it 1.85 each on average. These counts move charge from anions to cations, so they compare only between sites with like neighbours, and to about 0.03 electron. In our tests an imbalance of under 0.2 electron followed the gradient poorly.", "The remaining notes are on the crystal's structure and ground state.", "The ground state's band edges weren't searched for again with spin–orbit coupling, so its gap with that may be too wide."]}, "run_times": {"this_property": ["r²SCAN+U+rVV10 single point with electric field gradients (24 atoms, 75 k-points, spin-polarised): 79 s on 16 vCPUs (Intel Xeon).", "r²SCAN+U+rVV10 single point (24 atoms, 75 k-points, spin-polarised): 73 s on 16 vCPUs (Intel Xeon).", "Together these used 41 vCPU-minutes."]}}